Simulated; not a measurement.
{"formula": "Ca2Pd4Sb3", "space_group": "Cmce", "property": "Bader charges", "method": {"name": "r²SCAN, with Bader's analysis of the density", "program": "our DFT code", "known_error": "In our tests on over 100 crystals, our DFT code's and VASP's mean charges of an element differed by 0.01 e in the median, and by about 0.3 e at most, in perchlorates, where our DFT code's match a calculation with all the electrons."}, "notes": ["Sites are numbered by element in the order of the structure's list, and are given only where an element's atoms differ by 0.05 e or more.", "A Bader charge is not an oxidation state: in a salt it's usually smaller, and in an alloy it also counts how the atoms share the space.", "Our own script averages the atoms' charges, and gives any maximum of the density on a bond between two like atoms of a non-metal or metalloid to those atoms.", "Electrons between the atoms, as in an electride, count as an atom's unless the density has a maximum there.", "The values leave out spin–orbit coupling."], "structure": {"cell": {"a": 6.245, "b": 16.228, "c": 7.447}, "sites": [["Ca", "8f", 0, 0.1003, 0.4066], ["Pd", "8e", 0.25, 0.4282, 0.25], ["Pd", "8f", 0, 0.1691, 0.0113], ["Sb", "4a", 0, 0, 0], ["Sb", "8e", 0.25, 0.2584, 0.25]], "relaxed_in": "r²SCAN", "starting_structure": "a calculated one from the Alexandria database"}, "values": {"mean_charges_e": {"Ca": 1.41, "Pd": -0.66, "Sb": -0.07}, "charges_of_unlike_sites_e": {"Sb1": -0.16, "Sb2": -0.02}, "mean_basin_volumes_Å3": {"Ca": 14.2, "Pd": 21.7, "Sb": 24.5}}, "ground_state": {"method": "r²SCAN", "program": "our DFT code", "energy_above_hull_meV_per_atom": 67, "magnetic_order": "none"}, "run_times": {"this_property": ["Our DFT code, r²SCAN single point with Bader charges (18 atoms, 240 k-points): 25 s on 16 vCPUs (Intel Xeon)."]}}